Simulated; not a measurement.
{"conductor": "TiSi2 (C54)", "space_group": "Fddd", "boundary": "(123) twin boundary", "disorientation_deg": 85, "series": ["The resistance of grain boundaries in TiSi2 (C54): twins by 180° about the boundary's normal", "The resistance of the (123) twin boundary in C54 conductors"], "method": "Landauer transmission at zero bias between two semi-infinite perfect crystals, from plane-wave PAW DFT in our DFT code, in r²SCAN, PBEsol and LAK (the meta-GGA of Lebeda, Aschebrock and Kümmel), all on one structure. The junction's potential comes from a slab of 280 atoms, with about 15 Å or more of each crystal, k-points that span 57 Å or more, Fermi–Dirac occupations at 300 K and no search for lower electronic states. Each crystal's potential comes from a bulk run of its own. The plane waves fade out smoothly around 360 eV in r²SCAN, 330 eV in PBEsol and 570 eV in LAK. The conductance per area, G, is averaged over the electrons' energies at 300 K, with the atoms at rest, and is summed over 318 inequivalent k-points in r²SCAN, which the program refined. With G₁ and G₂ the perfect crystals' ballistic conductances, the specific resistance is 1/G − (1/G₁ + 1/G₂)/2, a formula that takes the arriving electrons' directions to be randomised. 1 fΩ m² is 10⁻¹⁵ Ω m². In r²SCAN, PBEsol and LAK we left out the program's second self-consistent run, at 300 K and on refined k-points.", "structure_found_by": "The clean boundary is flat, ordered and at 0 K. 4,721 trials on interatomic potentials, ranked by the learned potential PET-MAD, proposed its forms, at the crystal's own composition. r²SCAN relaxed the best in a periodic bicrystal, whose boundaries are about 13 Å apart, and this is the lowest that ended soundly, or the simplest that ties with it. It was then set between two perfect crystals at r²SCAN's lattice, which were held at the offset of that bicrystal's grains, and r²SCAN relaxed the 19 Å between them again, in a slab with about 7 Å or more of each.", "tests": "On 15 ordered grain boundaries in 11 conductors, 25 Å of each crystal in the slab changed the resistance by at most 0.5%. Relaxing a region about 10 Å thicker around each of those boundaries changed its resistance by at most 2%. As a second code, SIESTA with TBtrans repeated 200 of our smaller ordered boundaries in PBEsol, on the same structures and by the same formula. Of those, 95 had a guest, and 183 were drawn at random. It gave no result on 2 more. Our DFT code's whole resistance differed from SIESTA's by a median 1.3%, and by at most 20%.", "lab_check": "We found no usable measurement of the resistance of a boundary or fault in such a compound. On elemental metals' clean boundaries this method missed its lab check, as in earlier studies, since real polycrystals resisted up to several times as much.", "doubts": ["Some of these results are doubtful; see the notes after them."], "results": {"r²SCAN": {"specific_resistance_fOhm_m2": 2.05, "conductance_per_fOhm_m2": 0.2724, "perfect_crystal's_ballistic_conductance_per_fOhm_m2": 0.617, "percent_of_channels_reflected": 55.8, "program's_estimate_of_the_k_sum's_error_in_the_conductance_percent": 0.7}, "PBEsol": {"specific_resistance_fOhm_m2": 2.02, "conductance_per_fOhm_m2": 0.2746, "perfect_crystal's_ballistic_conductance_per_fOhm_m2": 0.616, "percent_of_channels_reflected": 55.4, "program's_estimate_of_the_k_sum's_error_in_the_conductance_percent": 0.7}, "LAK": {"specific_resistance_fOhm_m2": 2.04, "conductance_per_fOhm_m2": 0.2738, "perfect_crystal's_ballistic_conductance_per_fOhm_m2": 0.62, "percent_of_channels_reflected": 55.9, "program's_estimate_of_the_k_sum's_error_in_the_conductance_percent": 0.7}}, "range_across_methods_as_percent_of_their_mean": 1.5, "resistivity_that_one_such_boundary_across_a_line_every_10_nm_would_add_uOhm_cm": {"r²SCAN": 20.5, "PBEsol": 20.2, "LAK": 20.4}, "copper_calculated_likewise": {"boundary": "Σ5 (210)[001] symmetric tilt boundary", "specific_resistance_fOhm_m2": {"r²SCAN": 0.142, "PBEsol": 0.14, "LAK": 0.146}, "this_boundary's_over_that": {"r²SCAN": 14, "PBEsol": 14, "LAK": 14}}, "the_boundary": {"about": "In r²SCAN, for the clean boundary in the periodic bicrystal. A bond joins unlike atoms within 3.47 Å. An atom is disturbed if its neighbours lie, as a root mean square, over a tenth of the shortest bond from their places in either grain.", "lattice_constants_A": [4.779, 8.228, 8.521], "energy_J_m2": 1.538, "excess_volume_A3_per_A2": 0.35, "repeat's_area_A2": 79.8, "the_boundary's_plane_is": "no mirror or glide plane", "disturbed_atoms_per_nm2": 36.3, "net_bonds_missing_per_nm2": 10.0, "shortest_distances_A": {"bicrystal": {"Si–Si": 2.34, "Si–Ti": 2.44, "Ti–Ti": 2.75}, "bulk": {"Si–Si": 2.52, "Si–Ti": 2.55, "Ti–Ti": 3.19}}}, "its_electrons": {"method": "r²SCAN", "percent_reflected_at_0.15_eV_below_the_Fermi_level_at_it_and_0.15_eV_above": [54, 56, 57], "least_and_most_Bader_charge_e": {"between_the_crystals": {"Ti": [1.12, 1.28], "Si": [-0.79, -0.4]}, "in_the_lower_crystal": {"Ti": 1.25, "Si": -0.62}}}, "structure": {"repeat_in_the_plane_A": [[7.179, -6.3266, 0.0], [5.4326, 6.3266, 0.0]], "lower_crystal": {"fills_the_heights_below_A": 3.223, "vectors_A": [[5.4326, 6.3266, 0.0], [-7.179, 6.3266, 0.0], [-4.4949, 1.1524, 1.0499]], "atoms_A": [["Ti", 5.638, 4.673, 6.556], ["Ti", 6.075, 4.379, 3.407], ["Si", 7.384, 3.336, -0.426], ["Si", 5.639, 4.834, 0.939], ["Si", 7.886, 2.823, 1.989], ["Si", 4.263, 5.934, 4.824]]}, "atoms_between_A": [["Ti", 6.511, 1.215, 3.401], ["Ti", 6.073, 4.378, 3.404], ["Si", 3.323, -1.548, 3.768], ["Si", 9.196, 1.618, 3.77], ["Si", 6.072, -1.197, 4.08], ["Si", 6.51, -4.368, 4.087], ["Ti", 9.194, -3.96, 4.469], ["Ti", 8.758, -0.795, 4.461], ["Si", 11.442, -0.398, 4.825], ["Si", 4.696, 2.77, 4.824], ["Si", 1.581, -0.052, 5.133], ["Si", 7.449, 3.123, 5.134], ["Ti", 4.7, -2.801, 5.503], ["Ti", 4.26, 0.359, 5.501], ["Si", 6.938, 0.772, 5.864], ["Si", 7.379, -2.41, 5.864], ["Si", 9.705, 1.119, 6.182], ["Si", 10.136, -2.072, 6.2], ["Ti", 5.639, 4.669, 6.56], ["Ti", 6.961, -4.826, 6.555], ["Si", 2.448, 1.892, 6.945], ["Si", 2.887, -1.248, 6.92], ["Si", 5.64, -0.899, 7.214], ["Si", 5.191, 2.243, 7.232], ["Ti", 8.322, -0.488, 7.572], ["Ti", 7.891, 2.671, 7.598], ["Si", 11.01, -0.106, 7.952], ["Si", 5.15, -3.246, 7.971], ["Si", 7.855, -2.906, 8.288], ["Si", 1.124, 0.219, 8.306], ["Ti", 3.4, 3.819, 8.686], ["Ti", 3.838, 0.633, 8.715], ["Si", 6.082, 4.194, 9.014], ["Si", 6.508, 1.076, 9.017], ["Si", 9.268, 1.434, 9.302], ["Si", 3.439, -1.778, 9.342], ["Ti", 6.062, -1.322, 9.668], ["Ti", 6.504, -4.496, 9.775], ["Si", 2.027, 2.126, 9.917], ["Si", 8.751, -0.942, 10.0], ["Si", 11.467, -0.572, 10.419], ["Si", 4.797, 2.461, 10.436], ["Ti", 7.478, 2.977, 10.731], ["Ti", 1.674, -0.302, 10.766], ["Si", 4.729, -2.886, 11.194], ["Si", 4.269, 0.194, 11.306], ["Si", 7.424, -2.378, 11.406], ["Si", 7.03, 0.547, 11.431], ["Ti", 10.069, -2.364, 11.688], ["Ti", 9.735, 0.94, 11.691], ["Si", 5.561, 4.398, 11.881], ["Si", 8.152, -4.52, 12.065], ["Si", 3.027, -1.36, 13.02], ["Ti", 5.325, 2.152, 13.045], ["Si", 8.137, 2.428, 13.053], ["Ti", 5.783, -1.098, 13.053], ["Si", 8.387, -0.786, 13.068], ["Si", 5.994, -3.833, 13.157], ["Si", 2.802, 1.886, 13.58], ["Si", 5.673, 4.452, 14.22], ["Ti", 10.205, -2.032, 14.437], ["Ti", 9.746, 1.011, 14.45], ["Si", 7.024, 0.613, 14.655], ["Si", 7.523, -2.441, 14.727], ["Si", 4.298, 0.238, 14.741], ["Si", 4.702, -2.787, 14.961], ["Ti", 1.722, -0.119, 15.211], ["Ti", 7.507, 3.062, 15.361], ["Si", 4.816, 2.588, 15.636], ["Si", 11.619, -0.386, 15.656], ["Si", 9.144, -3.981, 15.872], ["Si", 8.719, -0.804, 16.083], ["Ti", 6.526, -4.325, 16.304], ["Ti", 6.096, -1.211, 16.404], ["Si", 3.425, -1.622, 16.716], ["Si", 9.294, 1.552, 16.818], ["Si", 6.115, 4.345, 17.041], ["Si", 6.526, 1.191, 17.062], ["Ti", 3.849, 0.785, 17.332], ["Ti", 3.412, 3.958, 17.357], ["Si", 1.175, 0.373, 17.712], ["Si", 7.915, -2.776, 17.803], ["Si", 11.043, 0.034, 18.099], ["Si", 5.176, -3.103, 18.105], ["Ti", 7.91, 2.813, 18.477], ["Ti", 8.348, -0.349, 18.517], ["Si", 5.213, 2.386, 18.827], ["Si", 5.659, -0.757, 18.852], ["Si", 2.475, 2.039, 19.101], ["Si", 2.913, -1.097, 19.14], ["Ti", 6.994, -4.687, 19.492], ["Ti", 5.673, 4.812, 19.497], ["Si", 10.173, -1.928, 19.856], ["Si", 9.736, 1.265, 19.888], ["Si", 7.396, -2.268, 20.196], ["Si", 6.956, 0.92, 20.2], ["Ti", 4.284, 0.506, 20.564], ["Ti", 4.722, -2.654, 20.562], ["Si", 7.475, 3.27, 20.935], ["Si", 1.607, 0.094, 20.924], ["Si", 4.724, 2.917, 21.236], ["Si", 11.476, -0.258, 21.236], ["Ti", 8.784, -0.651, 21.597], ["Ti", 9.223, -3.816, 21.59], ["Si", 6.541, -4.223, 21.971], ["Si", 6.097, -1.052, 21.984], ["Si", 9.224, 1.761, 22.292], ["Si", 3.353, -1.397, 22.296]], "upper_crystal": {"fills_the_heights_above_A": 22.474, "vectors_A": [[-5.4326, -6.3266, 0.0], [7.179, -6.3266, 0.0], [4.4949, -1.1524, 1.0499]], "atoms_A": [["Ti", 6.973, -4.673, 19.508], ["Ti", 6.537, -4.379, 16.358], ["Si", 5.228, -3.336, 12.526], ["Si", 6.973, -4.834, 13.891], ["Si", 4.725, -2.823, 14.941], ["Si", 8.349, -5.934, 17.776]]}}, "notes_on_the_results": {"doubts": ["Few or none of the search's random starts led straight to this form, so a lower one may well exist."]}, "run_times": ["r²SCAN relaxation between two leads, in our DFT code (188 atoms): 126 s on 32 vCPUs (AMD EPYC).", "r²SCAN transmission in our DFT code (280 atoms): 4,474 s on 32 vCPUs (Intel Xeon).", "PBEsol transmission in our DFT code (280 atoms): 4,776 s on 32 vCPUs (Intel Xeon).", "LAK transmission in our DFT code, in which at least one calculation stopped for want of memory (280 atoms): 781 s on 32 vCPUs (Intel Xeon).", "LAK transmission in our DFT code (280 atoms): 16,741 s on 32 vCPUs (Intel Xeon)."]}